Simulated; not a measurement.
{"formula": "BaIn2O4", "space_group": "P2_1/m", "property": "point defect", "of": {"defect": "In on Ba's site"}, "method": {"name": "HSE06 supercell at one k-point, with the atoms held where r²SCAN left them after a search in PBEsol, and corrected for its size", "program": "VASP 6.6.1, with our DFT code for the band gap and the permittivities, and pydefect 0.10.1 for the correction"}, "notes": ["Charges from +1 to −1 were calculated, in a supercell of 70 atoms whose images lie 10.2 Å apart. There, at one mean-value k-point, away from Γ, VASP relaxed eleven defect structures with PBEsol, and then, with r²SCAN, the best at each charge that the defect held. A relaxation stops, often at its first step in the second functional, once it is predicted to gain under 4 meV more in the first or 8 meV in the second, and that gain is counted. One that runs out of steps may have up to 50 meV left. The size correction (after Kumagai and Oba) uses a static permittivity of 10.5 to 13.6 by axis.", "Only the nearest neighbours are listed, so longer bonds may be left out.", "The remaining notes are on the crystal's structure and ground state.", "The gap in r²SCAN is typically 20 to 30% too narrow, by our tests."], "caution": "Some of these results are doubtful; see the notes after them.", "structure": {"cell": {"a": 6.379, "b": 4.352, "c": 8.09, "beta": 101.19}, "sites": [["Ba", "2e", 0.2315, 0.25, 0.4267], ["In", "2e", 0.3457, 0.25, 0.8684], ["In", "2e", 0.8442, 0.25, 0.8883], ["O", "2e", 0.0396, 0.25, 0.6946], ["O", "2e", 0.1454, 0.25, 0.0702], ["O", "2e", 0.5593, 0.25, 0.6895], ["O", "2e", 0.6376, 0.25, 0.0693]], "relaxed_in": "r²SCAN", "starting_structure": "a calculated one from the Open Quantum Materials Database"}, "values": {"host_band_gap_eV": 3.7, "stable_charges": [1, -1], "further_charges_may_be_stable": true, "transition_levels": [{"charges": "+1/-1", "above_valence_band_eV": 2.61, "below_conduction_band_eV": 1.09}]}, "ground_state": {"method": "r²SCAN", "program": "our DFT code", "energy_above_hull_meV_per_atom": 0, "magnetic_order": "none"}, "notes_on_the_results": {"notes": ["VASP then ran HSE06 on three of the defect's structures and on the perfect cell, with the atoms held. Those are the states that were stable in r²SCAN or might become so, and the hybrid hasn't tested any other charge. The valence-band top is the perfect cell's highest level, moved by r²SCAN's step from its k-point to the true top, and the gap of 3.7 eV is HSE06's by our DFT code.", "As the Fermi level rises through the gap, the defect's charge goes from +1 to −1. (+1/−1) lies 2.61 eV above the valence-band top and 1.09 eV below the conduction-band bottom. It takes more than one electron at once, but there the charge 0 lies 0.08 eV higher, so near that a negative U isn't shown.", "Counting from the valence-band top, the study from r²SCAN's energies, in the same gap, has (+1/−1) at 2.66 eV.", "At a charge of +1, it has 5 O at 2.14 to 2.92 Å, where Ba had 7 O at 2.68 to 2.83 Å (of which 2 O are now 3.33 to 3.37 Å away), and lies 0.6 Å off the site, and one O atom has moved 0.9 Å towards the defect's site. At a charge of −1, it has 4 O at 2.48 to 2.90 Å, where Ba had 7 O at 2.68 to 2.83 Å (of which 3 O are now 3.03 to 3.16 Å away).", "HSE06 often makes so wide a gap too narrow, by a few tenths of an eV or, in the widest, by over 2 eV, so levels may lie further from one edge or both than is given, and one just inside the true gap may be missed."], "on_the_method": {"known_error": "This sort of defect wasn't checked systematically, but donors' levels deeper than 0.1 eV were 0.3 eV from measured ones on average, and anion vacancies' 0.5 eV."}}, "run_times": {"this_property": ["Our DFT code, r²SCAN single point (14 atoms, 48 k-points): 9 s on 4 vCPUs (AMD EPYC).", "Our DFT code, HSE06 single point with band energies (14 atoms, 50 k-points, bands at 1 k-point): 73 s on 16 vCPUs (AMD EPYC).", "Our DFT code, r²SCAN single point with band energies (14 atoms, 80 k-points, bands at 4 k-points): 11 s on 4 vCPUs (AMD EPYC).", "Our DFT code, r²SCAN DFPT Γ-point phonons, permittivity and Born charges with their ground state (14 atoms, 72 k-points, further k-points of its own for the field's response): 38 s on 16 vCPUs (AMD EPYC).", "pydefect, finite-size charge corrections, 12 runs: 2 to 3 s each on 4 vCPUs (AMD EPYC), summing to 29 s.", "Its runs, timed or not, include those on the perfect crystal, and the semilocal search for the defect's structures."]}}